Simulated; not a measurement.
{"formula": "Ti3NiAl2N", "space_group": "Fd-3m", "property": "optical response and colour of a metal", "method": {"name": "r²SCAN", "program": "dft", "known_error": "In our tests on 21 metals, its reflectance near 633 nm missed the measured one by 4 percentage points in the median, but by 19 to 28 in copper, TiN and AuAl₂, and in an earlier test by 38 in VN."}, "notes": ["The spectrum is that of independent particles, without local fields or spin–orbit coupling. The free electrons' damping isn't calculated, but taken as 0.1 eV. The transitions between bands are smeared by 0.1 eV, and their lifetimes, which would smooth peaks and dips, are left out.", "A reflectance is a flat surface's at normal incidence, and the colour is that of its mirror reflection in daylight. They and ε are means over polarisations. The film is free-standing and has that mean ε, and the sunlight is AM1.5G. The sphere is far smaller than the wavelength, and a value for a range is a mean over photon energy. The dip is the lowest clear local minimum from 390 to 750 nm, and its place is only rough.", "The lowest plasmon is taken as the first energy at which ε₁ rises through zero with an ε₂ under 2, or under 5 if that zero is sharp. The strongest peak of energy loss can lie far higher. Over 8 eV ε₁ often grazes zero, so the plasmon can be many eV wide, and another zero could have counted. Its energy hasn't been tested against measurement."], "structure": {"origin_choice": 2, "cell": {"a": 11.318}, "sites": [["Ti", "48f", 0.4397, 0.125, 0.125], ["Ni", "16c", 0, 0, 0], ["Al", "32e", 0.2074, 0.2074, 0.2074], ["N", "16d", 0.5, 0.5, 0.5]], "relaxed_in": "r²SCAN", "starting_structure": "a measured one from the Crystallography Open Database"}, "values": {"unscreened_plasma_energy_of_free_electrons_eV": 1.61, "lowest_plasmon_eV": 17.87, "interband_onset_eV": null, "reflectance_percent": {"450 nm": 46, "550 nm": 47, "633 nm": 52, "650 nm": 54}, "permittivity_at_633_nm": {"ε1": -0.84, "ε2": 17}, "dip_in_reflectance": {"wavelength_nm": 420, "reflectance_percent": 42}, "interband_ε2": {"0.5 eV": 53, "0.75 eV": 70, "1 eV": 38, "1.25 eV": 26, "1.5 eV": 25, "2 eV": 17, "3 eV": 13, "5 eV": 11}, "plasmonic_quality_−ε1/ε2_at_633_nm": 0.05, "colour_CIELAB": {"L*": 74, "a*": 5, "b*": 2, "C*": 5}, "sunlight_absorbed_by_an_opaque_piece_percent": 45, "daylight_through_a_10_nm_film_percent": 30, "absorption_of_a_small_sphere_in_water_um2_per_um3": {"400 to 700 nm": 16, "700 to 1350 nm": 5.0}, "mean_interband_ε2_from_800_to_2500_nm": 42}, "ground_state": {"method": "r²SCAN", "program": "dft", "energy_above_hull_meV_per_atom": 0, "magnetic_order": "none"}, "notes_on_the_results": {"notes": ["The mean ε₁ first rises through zero at 1.22 eV, but with an ε₂ of 27 that is too damped to count as a plasmon. The lowest zero that is sharp, or has little loss, is the plasmon at 17.87 eV.", "Up to 8 eV, the mean ε₂ of the transitions between bands has a local peak of 72 at 0.8 eV. It is already over 1 at 0.3 eV, the lowest energy that is looked at, so no onset is given. A clear window, in which it stays under 1 just above the plasmon, is looked for only where the plasmon lies under 5 eV.", "The absorption of a small sphere of it in water has no strong, clear peak between 0.5 and 5 eV, but rises to 42 μm² per μm³ by 5 eV. The sphere's plasmon needs ε₁ near −3.5 and a small ε₂."]}, "run_times": {"this_property": ["r²SCAN single point with independent-particle optics (28 atoms, 6×6×6 k-mesh, 194 empty bands): 38 min on 4 vCPUs (AMD EPYC)."]}}